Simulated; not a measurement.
{"formula": "TeO2", "space_group": "P4_12_12", "property": "an insulator's optical gap, which is its quasiparticle gap less the exciton's binding", "method": {"name": "G₀W₀ with the Bethe–Salpeter equation, starting from the crystal as relaxed in r²SCAN", "program": "dft", "as_run": ["Optical gap by G₀W₀ and the Bethe–Salpeter equation, in the DFT code, from r²SCAN's states on its structure from r²SCAN. Spin–orbit coupling, phonons and the ions' screening are left out."], "by_quantity": ["optical gap: G₀W₀ and the Bethe–Salpeter equation, for the lowest exciton, which may be dark or indirect"], "in_general": "The lowest singlet exciton's binding energy is taken off G₀W₀'s gap from r²SCAN, which copper can make 1 eV too low. Spin–orbit coupling, phonons and the ions' screening are left out. The result missed 45 measured optical gaps above 3 eV by 0.4 eV on average, against HSE06's 0.8. It was 0.3 eV too high in d⁰ and f⁰ oxides under 5 eV, probably partly because our basis is incomplete, and averaged 0.3 too low above 5 eV. The DFT code calculates the quasiparticle levels and solves the equation. Our own scripts extrapolate both in k-points and basis, subtract the binding from the gap, and use the Wannier–Mott formula for an exciton that is too wide.", "caveats": ["No parameter was fitted to measurement, but r²SCAN is G₀W₀'s usual start here because it came nearest to measured gaps in tests, which may have included this crystal."]}, "notes": ["Optical gap by G₀W₀ and the Bethe–Salpeter equation, in the DFT code, from r²SCAN's states on its structure from r²SCAN. Spin–orbit coupling, phonons and the ions' screening are left out."], "caution": "Some of these results are doubtful; see the notes after them.", "structure": {"cell": {"a": 4.845, "c": 7.7}, "sites": [["Te", "4a", 0.0299, 0.0299, 0], ["O", "8b", 0.1392, 0.2618, 0.1841]], "relaxed_in": "r²SCAN", "starting_structure": "a measured one from the Crystallography Open Database"}, "values": {"optical_gap_by_G₀W₀_and_the_Bethe–Salpeter_equation_in_eV": 4.1, "energy_of_the_lowest_direct_exciton_by_G₀W₀_and_the_Bethe–Salpeter_equation_in_eV": 4.17, "excess_of_the_least_direct_gap_over_the_band_gap_by_G₀W₀_before_the_exciton_in_eV": 0.07, "binding_energy_of_the_exciton_that_the_optical_gap_counts_in_eV": 0.49, "band_gap_by_G₀W₀_before_the_exciton_in_eV": 4.59, "is_found_to_have_a_dark_or_weak_lowest_exciton_with_no_bright_line_within_0.4_eV_(counted_as_no_if_its_brightness_isn't_calculated)": false}, "notes_on_the_results": {"notes": ["Band gap by G₀W₀: 4.59 eV, indirect, from a point near k = (0.36, 0, 0) to a point near k = (0.25, 0.25, 0). The least direct gap is 4.66 eV, at a point near k = (0.24, 0.24, 0). Here k is in the reciprocal axes of the conventional cell.", "On r²SCAN's bands, all moved by one shift, the equation binds the lowest singlet exciton by 0.50 eV below the least direct gap, with an electronic permittivity of 4.59 in the random-phase approximation, after numerical corrections to the 0.53 and 0.49 eV that meshes of 32 and 108 k-points give. On G₀W₀'s own levels, by a run on a coarse mesh, that becomes 0.49 eV.", "The lowest singlet is dark, with an oscillator strength under 0.0001 per nm³. It sets the optical gap all the same, since it can still absorb a little, by itself or with a phonon. Where the first bright line lies isn't settled.", "Optical gap: 4.10 eV, with a numerical error of about 0.09 eV. The binding energy is taken off the band gap, which lies a little under the least direct one.", "Spin–orbit coupling narrows r²SCAN's gap by 0.09 eV, which isn't included."], "on_the_method": {"uncertainty_of_the_calculation": {"optical gap": "0.09 eV"}}}, "run_times": {"this_calculation": ["G₀W₀@r²SCAN quasiparticle energies with their ground state, 6 runs (12 atoms): from 18 s (4 k-points, 466 bands, 100 eV screening cutoff) to 13 min (4 k-points, 1,777 bands, 260 eV screening cutoff) on 4 vCPUs, summing to 27 min.", "r²SCAN single point with band energies, 5 runs (12 atoms): from 4 s (75 k-points, bands at 5 k-points) to 21 s (216 k-points, bands at 53 k-points) on 4 vCPUs (AMD EPYC), summing to 53 s.", "r²SCAN DFPT permittivity and Born charges with their ground state (12 atoms, 64 k-points, 64-point k-mesh for the field's response in a reduced basis, 288-point k-mesh for the sum of the electric susceptibility): 57 s on 16 vCPUs (AMD EPYC).", "BSE@r²SCAN singlet and triplet excitons with their ground state and RPA screening, 4 runs (12 atoms): from 24 s (32 k-points, 12 valence and 6 conduction bands, 145 empty bands in the screening, 50 eV screening cutoff) to 2.3 min (32 k-points, 26 valence and 28 conduction bands, 474 empty bands in the screening, 110 eV screening cutoff) on 16 vCPUs, summing to 4.3 min.", "BSE@G₀W₀@r²SCAN singlet exciton with its quasiparticle energies and ground state (12 atoms, 32 k-points, 12 valence and 6 conduction bands, 410 empty bands in the screening, 100 eV screening cutoff): 6.8 min on 16 vCPUs (AMD EPYC).", "r²SCAN+SOC single point with band energies (12 atoms, 75 k-points, with a search for the band edges over many further k-points): 2.2 min on 16 vCPUs (AMD EPYC).", "Together these used 5.6 vCPU-hours."]}}